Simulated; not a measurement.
{"formula": "MgCoO3", "space_group": "P-1", "property": "band gap and magnetic moments under pressure", "method": {"name": "r²SCAN+U (U = 2.3 eV on Co), from cells of slightly less and more volume with the shape and atoms relaxed, at 0 K", "program": "dft", "known_error": "In our tests of r²SCAN on nine mostly stiff crystals without moments, the gap's dE/d ln V was on average 1.0 eV from the measured one and its dE/dP 7 meV per GPa, though a soft crystal's error per GPa can be many times that, and those tests say nothing of a magnet's slopes."}, "notes": ["The remaining notes are on the crystal's structure and ground state.", "In our tests on oxides, the gap in r²SCAN with a U missed measured ones by 0.5 eV on average, and was about as often too wide as too narrow.", "r²SCAN+U can choose the wrong magnetic order, or give one to a crystal that really has none.", "With a U, an order of the d orbitals can distort a crystal far more than it really does."], "caution": "Some of these results are doubtful; see the notes after them.", "structure": {"cell": {"a": 4.863, "b": 4.878, "c": 5.303, "alpha": 116.74, "beta": 90.5, "gamma": 119.2}, "sites": [["Mg", "2i", 0.1429, 0.2796, 0.4202], ["Co", "2i", 0.3346, 0.6831, 0.0197], ["O", "2i", 0.0643, 0.7782, 0.2311], ["O", "2i", 0.2821, 0.824, 0.7667], ["O", "2i", 0.4546, 0.513, 0.2303]], "relaxed_in": "r²SCAN+U (U = 2.3 eV on Co)", "starting_structure": "a calculated one from the Materials Project"}, "values": {"gap_slope_with_pressure_meV_per_GPa": -3.2, "gap_slope_with_log_volume_eV": 0.59, "least_direct_gap_slope_with_log_volume_eV": 0.84, "log_moment_slope_with_log_volume": 0.87, "hydrostatic_bulk_modulus_GPa": 183}, "ground_state": {"method": "r²SCAN+U", "program": "dft", "energy_above_hull_meV_per_atom": 97, "band_gap_eV": 1.58, "magnetic_order": "antiferromagnetic"}, "notes_on_the_results": {"notes": ["With 2% less and more volume (steps of 0.02 in ln V), and the shape and atoms relaxed, in the same magnetic order, the pressure changes by +3.82 and −3.49 GPa, which is a bulk modulus of 183 GPa. Each 1% of volume changes a by 0.29%, b by 0.30% and c by 0.38%, and the angles too.", "The r²SCAN+U gap changes by −14 meV when squeezed and by +10 meV when stretched, so dE/d ln V is 0.59 eV and dE/dP is −3.2 meV per GPa.", "The least direct gap changes by −18 meV when squeezed and by +15 meV when stretched, so its dE/d ln V is 0.84 eV and its dE/dP is −4.6 meV per GPa.", "The integral of the spin density's size, which is 0.26 μB per atom, changes by −1.68% when squeezed and by +1.81% when stretched, so d ln m/d ln V is 0.87.", "A slope of under 1 eV in the volume is within the method's error, so even its sign is unsure.", "The remaining notes are on the crystal's structure and ground state.", "The crystal's relaxation began in space group R-3 with 10 atoms in the primitive cell, and didn't keep that symmetry.", "Learned potentials relaxed some other structures of this formula and put them higher, and DFT didn't calculate them, so one may still be lower."]}, "run_times": {"this_property": ["r²SCAN+U relaxation in a fixed cell, 9 runs (10 atoms, 448 k-points, spin-polarised): from 18 s (1 step) to 1.8 min (6 steps) on 16 vCPUs (AMD EPYC), summing to 12 min.", "r²SCAN+U single point with band energies, 3 runs (10 atoms, 448 k-points, spin-polarised): from 30 s to 32 s (both of those: bands at 117 k-points) on 16 vCPUs (AMD EPYC), summing to 92 s.", "Together these used 3.5 vCPU-hours."]}}